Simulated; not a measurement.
{"formula": "MgHg2Se3", "space_group": "Imm2", "property": "point defect", "of": {"defect": "Ni on Mg's site"}, "method": {"name": "r²SCAN+rVV10 supercell at one k-point, searched from several starting structures in PBEsol, corrected for its size, and set against HSE06's band edges", "program": "VASP 6.6.1, with our DFT code for the band edges and the permittivity, and pydefect 0.10.1 for the correction", "known_error": "Twenty-nine levels of Ti to Cu, nearly all in tetrahedral semiconductors, were 0.2 eV from measured ones on average, but both in gaps of over 3.5 eV were 0.8 too high; formation energies were 0.5 eV off for Schottky and Frenkel pairs, nearly all in halides, and a like calculation of neutral oxygen vacancies was 0.8 eV off."}, "notes": ["Where Ni has a partly filled d or f shell, its levels are less sure, since r²SCAN misplaces such a shell."], "caution": "Some of these results are doubtful; see the notes after them.", "structure": {"cell": {"a": 4.314, "b": 12.865, "c": 6.041}, "sites": [["Mg", "2a", 0, 0, 0], ["Hg", "4d", 0, 0.3343, 0.0058], ["Se", "2b", 0, 0.5, 0.2712], ["Se", "4d", 0, 0.1619, 0.2479]], "relaxed_in": "r²SCAN+rVV10", "starting_structure": "a calculated one from the Alexandria database"}, "values": {"host_band_gap_eV": 0.97, "stable_charges": [1, 0], "transition_levels": [{"charges": "+1/0", "above_valence_band_eV": 0.15, "below_conduction_band_eV": 0.82}], "formation_energy_with_fermi_level_at_valence_band_top_eV": {"+3": 1.29, "+2": 0.74, "+1": 0.35, "0": 0.5, "-1": 1.8}, "formation_energy_with_fermi_level_in_mid_gap_eV": 0.5, "growth_for_these_energies": {"favours_the_defect": "most", "chemical_potentials_from_elements_at_0_K_eV": {"Ni": -0.29, "Mg": -2.44}, "in_equilibrium_with": ["the phases into which the crystal would decompose, in its place", "solid HgSe from the Materials Project", "solid MgSe from the Materials Project", "solid HgNi₂Se₃ (structure by analogy)"]}, "unpaired_electrons": {"+1": 3, "0": 2}, "capture_of_a_carrier": {"charge_before": 1, "captures": "electron", "zero_phonon_line_eV": 0.82, "relaxation_energy_eV": 0.27, "mean_phonon_energy_meV": 18, "huang_rhys_factor": 14.7, "classical_barrier_to_nonradiative_capture_eV": 0.29, "emission_peak_if_radiative_eV": 0.55, "emission_width_at_300_K_eV": 0.28}}, "ground_state": {"method": "r²SCAN+rVV10", "program": "our DFT code", "energy_above_hull_meV_per_atom": 36, "magnetic_order": "none"}, "notes_on_the_results": {"notes": ["Charges from +4 to −2 were calculated, in a supercell of 48 atoms whose images lie 10.5 Å apart. There, at one mean-value k-point, away from Γ, VASP relaxed 34 defect structures with PBEsol, and then, with r²SCAN+rVV10, the best at each charge that the defect held. A relaxation stops, often at its first step in the second functional, once it is predicted to gain under 4 meV more in the first or 8 meV in the second, and that gain is counted. One that runs out of steps may have up to 50 meV left. The size correction (after Kumagai and Oba) uses a static permittivity of 14.3 to 16.9 by axis, from our DFT code's perturbation theory with r²SCAN. That functional gives this crystal a direct gap of only 0.53 eV, so the permittivity is a rough one, from a coarse k-mesh that avoids the points of high symmetry.", "Aligned by the mean electrostatic potential, HSE06's valence-band top lies 0.26 eV below r²SCAN+rVV10's, and its conduction-band bottom 0.23 eV above r²SCAN+rVV10's, whose gap is 0.48 eV with the supercell's settings. These values leave out spin–orbit coupling, which narrows the ground state's gap by 0.08 eV. Unless it is said below, a deep level stays put while those edges move, so its depth changes by that edge's shift.", "No negative state was found to be stable in the gap (though the crossing (0/−1) lies only 0.34 eV inside the conduction band).", "At a charge of 0, with two unpaired electrons and 78% of the atoms' spin on one Ni, it has 4 Se at 2.39 Å, where Mg had 4 Se at 2.56 Å. At a charge of +1, with three unpaired electrons and 59% of the atoms' spin on one Ni, it has 4 Se at 2.36 Å, where Mg had 4 Se at 2.56 Å.", "These energies put the crystal 36 meV per atom above its competing phases of other formulas, so it is taken as level with them, which narrows the chemical potentials' range or fixes them.", "At a charge of +1 the defect can capture an electron from the conduction-band bottom, which frees 0.82 eV. The atoms then move, by 4.1 amu^½ Å in mass-weighted distance, and give 0.27 eV to phonons, so the emission peaks at 0.55 eV. Of that relaxation, 0.09 eV is the correction for the cell's size, mostly for the ions' polarisation beyond it. The motion and its forces are only those within the cell. By the forces that set off that motion, the phonons' mean energy is 18 meV, and so the Huang–Rhys factor is 15. That makes the band 0.16 eV wide at half its height in the cold, and 0.28 eV at 300 K. The two states' parabolas cross 0.29 eV up, which is the classical barrier to capture without light. Any error in HSE06's gap passes into these energies. Stiff modes rule the phonons' mean energy, so the Huang–Rhys factor is a lower bound. This isn't the light of a transition within Ni's own d or f shells, which wasn't calculated. In our tests in GaN, this method's emission peaks were 0.15 to 0.9 eV too low.", "These numbers aren't settled, and are only for information. With the Fermi level at the valence-band top, the formation energy came out at 1.50 eV at a charge of +4.", "With the Fermi level at the valence-band top, the formation energy is 3.69 eV at a charge of −2. By these runs that charge is never stable, and in a larger cell the defect may not keep it.", "At a charge of +3 and +2, where it isn't stable, the last carriers may be the band's own, which only so small a cell holds near the defect. The level (+1/0) lies inside r²SCAN's own valence band, and would leave the gap if it moved with that edge to HSE06's. An electron that might trap itself beside it wasn't sought. Only the nearest neighbours are listed, so longer bonds may be left out.", "The remaining notes are on the crystal's structure and ground state.", "In r²SCAN+rVV10, a gap as narrow as this crystal's is often half the real one, or less."]}, "run_times": {"this_property": ["Our DFT code, r²SCAN single point, 2 runs (6 atoms): 7 s (72 k-points) and 12 s (240 k-points) on 4 vCPUs (Intel Xeon 6975P-C).", "Our DFT code, r²SCAN single point with band energies, 2 runs (6 atoms, 135 k-points): 13 s (bands at 4 k-points) and 34 s (bands at 136 k-points) on 4 vCPUs.", "Our DFT code, HSE06 single point (6 atoms, 135 k-points): 59 s on 16 vCPUs (AMD EPYC).", "Our DFT code, r²SCAN single point with band energies (6 atoms, 135 k-points, bands at 4 k-points): 7 s on 4 vCPUs (AMD EPYC).", "Our DFT code, r²SCAN DFPT permittivity and Born charges with their ground state (6 atoms, 48 k-points): 3.3 min on 4 vCPUs (Intel Xeon 6975P-C).", "Our DFT code, r²SCAN DFPT Γ-point phonons with their ground state (6 atoms, 48 k-points): 7.2 min on 4 vCPUs (AMD EPYC).", "pydefect, finite-size charge corrections, 37 runs: 2 to 3 s each on 4 vCPUs, summing to 78 s.", "Its runs, timed or not, include those on the perfect crystal, and any on an element, but not those behind its hull of competing phases."]}}